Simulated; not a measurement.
{"material": "amorphous Ta₈₀Ni₂₀", "nominal_atomic_percent": {"Ni": 20.0, "Ta": 80.0}, "how_its_cells_were_made": "The learned potential PET-MAD-S 1.6 cooled 6 melts of about 100 atoms (starting temperature 2600 to 2800 K) at 21 to 63 K/ps, with its pressure corrected to DFT's, to 45% of their starting temperature, and then to 300 K in a few ps. VASP, in r²SCAN at one k-point, without spin, then relaxed each glass's atoms and volume at 0 K. So fast a quench leaves more disorder than a real glass has, and the composition may really crystallise or unmix.", "cell": "Number 2 of 6. One cell's values scatter about the glass's.", "atoms_in_the_cell": {"Ni": 20, "Ta": 80}, "structure": {"method": "A learned potential's quench, relaxed in r²SCAN by VASP.", "cubic_cell_side_angstrom": 11.92, "positions_angstrom": {"Ni": [[10.14, 9.63, 8.53], [9.62, 0.08, 3.99], [4.11, 5.74, 6.08], [8.58, 8.17, 6.93], [7.83, 10.36, 6.36], [6.23, 8.87, 7.48], [11.81, 8.97, 0.56], [11.11, 6.95, 5.07], [0.19, 10.28, 10.41], [5.02, 4.65, 8.11], [5.92, 5.56, 1.38], [4.52, 7.13, 8.2], [7.84, 0.47, 2.27], [9.37, 10.83, 1.67], [5.23, 3.36, 0.17], [10.92, 11.71, 0.18], [6.93, 7.13, 9.06], [9.44, 1.6, 0.48], [8.43, 11.56, 11.46], [6.58, 8.46, 5.16]], "Ta": [[11.86, 7.21, 2.85], [4.49, 7.84, 0.76], [0.15, 4.26, 6.55], [5.59, 11.68, 10.2], [1.33, 9.05, 4.93], [6.1, 3.16, 2.76], [3.6, 1.5, 11.14], [0.2, 10.4, 7.51], [10.79, 4.71, 3.97], [6.75, 6.19, 6.81], [6.7, 7.81, 2.53], [5.67, 5.63, 10.69], [9.72, 9.44, 11.16], [10.45, 3.21, 10.8], [7.78, 3.85, 0.14], [3.19, 6.89, 10.37], [11.13, 5.32, 9.02], [5.88, 5.86, 4.13], [11.9, 11.78, 4.97], [9.31, 7.4, 9.18], [4.61, 9.5, 3.28], [7.77, 10.22, 3.72], [1.07, 2.93, 9.15], [8.66, 7.08, 4.55], [4.19, 8.22, 5.83], [11.61, 7.5, 7.22], [10.2, 9.49, 5.4], [1.05, 2.36, 0.04], [1.56, 7.02, 0.67], [9.5, 5.35, 6.8], [3.9, 1.41, 8.15], [10.82, 4.1, 1.29], [4.02, 1.51, 4.91], [1.36, 11.59, 0.6], [1.68, 6.0, 5.18], [11.55, 10.3, 2.77], [2.12, 9.23, 2.03], [2.45, 11.57, 3.43], [1.0, 5.0, 11.08], [5.48, 0.21, 2.91], [5.99, 2.76, 9.66], [9.33, 8.36, 1.91], [3.18, 2.04, 2.0], [2.0, 11.81, 9.37], [11.64, 1.47, 2.42], [2.0, 5.79, 8.15], [4.3, 10.22, 8.34], [4.15, 10.94, 0.75], [8.44, 5.53, 2.26], [3.27, 6.91, 3.15], [10.23, 2.35, 5.31], [9.53, 0.18, 7.06], [1.3, 2.58, 4.48], [2.24, 8.56, 7.84], [3.5, 4.87, 0.82], [5.54, 8.75, 10.31], [2.84, 3.53, 6.74], [8.27, 4.73, 9.47], [7.41, 1.2, 4.89], [7.82, 2.9, 7.28], [0.32, 7.78, 9.93], [2.67, 11.25, 6.37], [3.64, 4.16, 3.91], [1.33, 4.56, 2.42], [10.33, 2.76, 8.14], [8.33, 1.38, 9.73], [5.39, 10.91, 5.56], [11.04, 0.43, 9.61], [7.8, 10.23, 9.14], [8.89, 2.6, 2.66], [0.68, 1.3, 7.09], [6.45, 1.23, 0.39], [8.01, 4.2, 4.76], [10.3, 6.38, 11.67], [7.64, 7.31, 11.71], [2.58, 9.46, 10.95], [5.58, 3.43, 5.98], [6.55, 0.45, 7.62], [6.89, 10.01, 0.85], [3.46, 4.02, 9.94]]}}, "density": {"method": "The volume that VASP's r²SCAN gave after the learned potential's quench.", "known_error": "Against 31 measured amorphous metals it was 3% high on average, and its root-mean-square error in a change was 9%.", "g_per_cm3": 15.3}, "resistivity": {"method": "Calculated by the Kubo–Greenwood formula, in r²SCAN without spin, by our plane-wave PAW DFT code, at 500 eV on a shifted 3×3×3 mesh. The formula's delta function is broadened to a half-width of 0.1 eV at 1/e of its height. The conductivity is averaged over the axes. The structure is VASP's relaxed one, with no thermal motion, so the temperature enters only by the Fermi function. Spin–orbit coupling, localisation beyond the cell, and a real sample's impurities, voids and surfaces are left out.", "known_error": "It narrowly missed our bar on 93 measured amorphous metals with under 40% of Mn, Fe and Co. It was about 10% low on average, and the root-mean-square error of the logarithm was 26% (32% among films), against 53% for one constant. By a split made afterwards, the 71 that are based on transition metals give 21% against 28%, with 83% of clearly different pairs in the right order, where our bar is 85%. All ten that measure over 300 µΩ cm came out at 0.4 to 0.7 of that. Only one of the 93 held nitrogen, and none was a boride or phosphide of an early transition metal.", "cautions": ["Some of these results are doubtful; see the notes after them."], "at_300_k_microohm_cm": 157.0, "at_other_broadenings_microohm_cm": {"0.05 eV": 170.0, "0.2 eV": 149.0, "0.4 eV": 144.0}, "notes_on_the_results": {"cautions": ["In this cell, the program found no broadening at which the conductivity is level at 300 K.", "Among the checked alloys that were calculated at 100 to 200 µΩ cm, one constant did as well as this method (22%), so a small difference from another such alloy may not be real."]}}, "density_of_states": {"method": "Our sums over the same levels, in r²SCAN without spin, by our plane-wave PAW DFT code, each broadened by exp(−x²/s²) with s = 0.15 eV, and counting both spins.", "known_error": "It wasn't checked against measurements. A measured Sommerfeld coefficient is larger than the bare one, by the electrons' coupling to vibrations and spins.", "at_the_fermi_level_per_ev_and_atom": 0.81}, "run_times": ["r²SCAN ground state and Kubo–Greenwood sums in our DFT code (100 atoms): 420 s on 16 vCPUs (AMD EPYC)."]}